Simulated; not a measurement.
{"material": "Sr(111) on AlN(10−10) (wurtzite structure)", "family": "metal films on covalent crystals", "design": {"metal": "Sr(111)", "substrate": "AlN(10-10)"}, "interface": "Sr(111) on AlN(10−10) (wurtzite structure)", "metal_structure": "fcc", "model": "A clean film on a clean face, at 0 K. It is strained to a common cell with at least six of its atoms to a layer, and never to a smaller one or a multiple of that, even where the two lattices match, so it usually meets the face at many different sites. The work of adhesion is the work to part them, or twice the metal's surface energy if that is less. The contact angle follows from it by the Young–Dupré equation.", "method": "r²SCAN+rVV10 with PAW at 450 eV, in the DFT code. The learned potential PET-MAD searched for the face's reconstruction and the film's placing, and DFT relaxed the lowest that it found, with the ceramic's lower half held and the film's outer layers rigid. There is no dipole correction. Each material's crystal and surface energy, and an insulator's band edges, were calculated once beforehand, and aren't among this design's timed runs.", "check_against_measurements": {"summary": "This method failed its check. The work of adhesion was compared with published wetting, mostly read at second hand. Nearly all is of liquid drops, whose works were divided by 0.78, the median ratio of the liquids' measured tensions to the calculated surface energies. On 27 pairs, changes were 0.65 J/m² off, where 0.45 was allowed and predicting none gives 0.61, and the values were 0.7 J/m² too high on average, perhaps because the measured faces were oxidised. Changes of metal on one crystal were 0.44 off, against 0.70, and changes of crystal 0.92, against 0.36. The angle was not scored, and the height and the barrier are unchecked. Only six of the listed crystals were compared, and no film of Sb, Bi or a compound.", "properties": {}}, "warnings": ["To fit the cell, the film is strained by over 7% in one direction, far more than a thick film would hold. The work to part is that strained film's, while the metal's surface energy, which sets the contact angle and caps the work of adhesion, is the unstrained one."], "caution": "Some of these results are doubtful; see the notes after them.", "work_of_adhesion_J_per_m2": 0.86, "work_to_part_J_per_m2": 1.57, "work_to_part_before_sides_relax_J_per_m2": 2.58, "work_to_part_by_PET_MAD_J_per_m2": 1.35, "given_back_as_sides_relax_J_per_m2": {"film": 0.55, "ceramic": 0.46}, "contact_angle_degrees": 0, "metal_surface_energy_J_per_m2": 0.43, "ceramic_surface_energy_mean_of_both_faces_J_per_m2": 2.61, "first_layer_above_highest_ceramic_atom_angstrom": 2.09, "first_layer_to_nearest_ceramic_atom": {"Sr–Al": {"least_angstrom": 3.02, "mean_angstrom": 3.08, "film_atoms": 6, "film_atoms_near_the_least": 6, "near_means_within_angstrom": 0.35}, "Sr–N": {"least_angstrom": 2.62, "mean_angstrom": 2.69, "film_atoms": 6, "film_atoms_near_the_least": 6, "near_means_within_angstrom": 0.35}}, "in_the_top_angstrom_of_a_cell_of_the_bare_face": "2 N and 2 Al", "area_angstrom2": 92.6, "film_principal_strains": [0.0512, -0.0787], "angle_as_laid_between_film_shortest_in_plane_bond_and_face_shortest_repeat_degrees": 21.8, "k_mesh": [3, 2, 1], "electron_barrier_with_HSE06_edges_eV": 2.23, "ceramic_HSE06_gap_on_its_mesh_eV": 5.63, "barrier_range_over_the_middle_atoms_eV": 0.46, "barrier_definition": "The bulk's HSE06 conduction edge, lined up on the electrostatic potential at the slab's middle atoms, less the slab's r²SCAN+rVV10 Fermi level. The range is the span of those atoms' line-ups. That span is between single sites of a thin, relaxed slab, and isn't the mean's error. In 173 test designs the innermost atoms alone moved the mean by at most about 0.25 eV.", "bulk_HSE06_and_r2SCAN_edges_seconds_on_16_CPUs": 20, "structure_relaxed_by_PET_MAD": {"cell_angstrom": [[6.206, 4.973, 0.0], [-6.206, 9.945, 0.0], [0.0, 0.0, 32.741]], "elements": ["Al", "Al", "Al", "Al", "Al", "Al", "N", "N", "N", "N", "N", "N", "Al", "Al", "Al", "Al", "Al", "Al", "N", "N", "N", "N", "N", "N", "Al", "Al", "Al", "Al", "Al", "Al", "N", "N", "N", "N", "N", "N", "Al", "Al", "Al", "Al", "Al", "Al", "N", "N", "N", "N", "N", "N", "Al", "Al", "Al", "Al", "Al", "Al", "N", "N", "N", "N", "N", "N", "Al", "Al", "Al", "Al", "Al", "Al", "N", "N", "N", "N", "N", "N", "Al", "Al", "Al", "Al", "Al", "Al", "N", "N", "N", "N", "N", "N", "Al", "Al", "Al", "Al", "Al", "Al", "N", "N", "N", "N", "N", "N", "Sr", "Sr", "Sr", "Sr", "Sr", "Sr", "Sr", "Sr", "Sr", "Sr", "Sr", "Sr", "Sr", "Sr", "Sr", "Sr", "Sr", "Sr", "Sr", "Sr", "Sr", "Sr", "Sr", "Sr"], "positions_angstrom": [[-3.103, 10.072, 5.695], [3.103, 5.099, 5.695], [0.0, 5.099, 5.695], [0.0, 10.072, 5.695], [0.0, 0.127, 5.695], [-3.103, 5.099, 5.695], [-3.103, 6.848, 5.5], [-3.103, 11.821, 5.5], [-0.0, 1.876, 5.5], [0.0, 6.848, 5.5], [0.0, 11.821, 5.5], [3.103, 6.848, 5.5], [-1.551, 7.432, 6.265], [-1.551, 12.405, 6.265], [1.552, 2.459, 6.265], [1.552, 7.432, 6.265], [1.552, 12.405, 6.265], [4.654, 7.432, 6.265], [-1.551, 9.331, 6.333], [4.655, 4.358, 6.333], [1.552, 4.358, 6.333], [1.552, 9.331, 6.333], [-4.654, 9.331, 6.333], [-1.551, 4.358, 6.333], [-1.551, 9.961, 8.169], [4.654, 4.988, 8.169], [1.552, 4.988, 8.169], [1.552, 9.961, 8.169], [-4.654, 9.96, 8.169], [-1.551, 4.988, 8.169], [-1.552, 6.874, 8.143], [-1.552, 11.846, 8.143], [1.551, 1.901, 8.143], [1.551, 6.874, 8.143], [1.551, 11.846, 8.143], [4.654, 6.874, 8.143], [-3.103, 7.455, 9.022], [-3.103, 12.428, 9.022], [0.0, 2.483, 9.022], [-0.0, 7.455, 9.022], [0.0, 12.428, 9.022], [3.103, 7.455, 9.022], [-3.103, 9.353, 9.022], [3.103, 4.38, 9.022], [-0.0, 4.38, 9.022], [-0.0, 9.353, 9.022], [-0.0, 14.326, 9.022], [3.103, 9.353, 9.022], [-3.116, 9.944, 10.824], [3.098, 4.976, 10.816], [0.007, 4.974, 10.815], [0.005, 9.95, 10.816], [0.009, 14.92, 10.824], [3.095, 9.949, 10.817], [-3.11, 6.871, 10.838], [-3.112, 11.84, 10.828], [0.003, 1.896, 10.835], [0.007, 6.869, 10.833], [0.006, 11.845, 10.836], [3.101, 6.871, 10.836], [-1.55, 7.459, 11.679], [-1.558, 12.433, 11.667], [1.55, 2.494, 11.706], [1.555, 7.481, 11.702], [-4.654, 7.48, 11.714], [-1.55, 2.484, 11.689], [-1.55, 9.348, 11.71], [4.654, 4.381, 11.72], [1.554, 4.394, 11.738], [1.55, 9.375, 11.746], [-4.658, 9.374, 11.766], [-1.552, 4.376, 11.711], [-1.554, 9.912, 13.488], [4.655, 4.95, 13.503], [1.559, 5.01, 13.525], [1.549, 9.964, 13.551], [-4.66, 9.959, 13.596], [-1.554, 4.955, 13.481], [-1.549, 6.855, 13.504], [-1.574, 11.816, 13.481], [1.551, 1.922, 13.542], [1.562, 6.905, 13.529], [1.542, 11.864, 13.557], [4.667, 6.86, 13.53], [-3.076, 7.511, 14.36], [3.121, 2.554, 14.34], [-0.001, 2.584, 14.351], [-0.013, 7.511, 14.342], [-0.058, 12.477, 14.305], [3.123, 7.517, 14.374], [-3.096, 9.371, 14.467], [3.105, 4.421, 14.467], [0.006, 4.446, 14.455], [-0.01, 9.382, 14.476], [-0.018, 14.33, 14.493], [3.108, 9.394, 14.473], [-1.388, 15.459, 16.489], [-1.544, 20.278, 16.468], [-1.768, 25.153, 16.503], [1.636, 19.068, 16.611], [-4.694, 18.959, 16.651], [-4.801, 23.307, 16.867], [-1.135, 13.885, 20.295], [-1.86, 18.15, 20.171], [-2.877, 22.277, 20.227], [1.984, 16.366, 20.075], [1.168, 20.797, 20.24], [-6.079, 19.947, 20.387], [-1.647, 11.39, 23.739], [-2.681, 15.533, 23.739], [-3.716, 19.677, 23.739], [1.456, 13.876, 23.739], [0.422, 18.02, 23.739], [-0.613, 22.164, 23.739], [-0.268, 15.81, 27.241], [-1.302, 19.954, 27.241], [-2.336, 24.097, 27.241], [2.835, 18.296, 27.241], [-4.405, 17.467, 27.241], [-5.44, 21.611, 27.241]]}, "structure_relaxed_by_DFT": {"cell_angstrom": [[6.206, 4.973, 0.0], [-6.206, 9.945, 0.0], [0.0, 0.0, 32.741]], "elements": ["Al", "Al", "Al", "Al", "Al", "Al", "N", "N", "N", "N", "N", "N", "Al", "Al", "Al", "Al", "Al", "Al", "N", "N", "N", "N", "N", "N", "Al", "Al", "Al", "Al", "Al", "Al", "N", "N", "N", "N", "N", "N", "Al", "Al", "Al", "Al", "Al", "Al", "N", "N", "N", "N", "N", "N", "Al", "Al", "Al", "Al", "Al", "Al", "N", "N", "N", "N", "N", "N", "Al", "Al", "Al", "Al", "Al", "Al", "N", "N", "N", "N", "N", "N", "Al", "Al", "Al", "Al", "Al", "Al", "N", "N", "N", "N", "N", "N", "Al", "Al", "Al", "Al", "Al", "Al", "N", "N", "N", "N", "N", "N", "Sr", "Sr", "Sr", "Sr", "Sr", "Sr", "Sr", "Sr", "Sr", "Sr", "Sr", "Sr", "Sr", "Sr", "Sr", "Sr", "Sr", "Sr", "Sr", "Sr", "Sr", "Sr", "Sr", "Sr"], "positions_angstrom": [[-3.103, 10.072, 5.695], [3.103, 5.099, 5.695], [0.0, 5.099, 5.695], [0.0, 10.072, 5.695], [0.0, 0.127, 5.695], [-3.103, 5.099, 5.695], [-3.103, 6.848, 5.5], [-3.103, 11.821, 5.5], [0.0, 1.876, 5.5], [0.0, 6.848, 5.5], [0.0, 11.821, 5.5], [3.103, 6.848, 5.5], [-1.551, 7.432, 6.265], [-1.551, 12.405, 6.265], [1.552, 2.459, 6.265], [1.552, 7.432, 6.265], [1.552, 12.405, 6.265], [4.654, 7.432, 6.265], [-1.551, 9.331, 6.333], [4.655, 4.358, 6.333], [1.552, 4.358, 6.333], [1.552, 9.331, 6.333], [-4.654, 9.331, 6.333], [-1.551, 4.358, 6.333], [-1.551, 9.961, 8.169], [4.654, 4.988, 8.169], [1.552, 4.988, 8.169], [1.552, 9.961, 8.169], [-4.654, 9.96, 8.169], [-1.551, 4.988, 8.169], [-1.552, 6.874, 8.143], [-1.552, 11.846, 8.143], [1.551, 1.901, 8.143], [1.551, 6.874, 8.143], [1.551, 11.846, 8.143], [4.654, 6.874, 8.143], [-3.103, 7.455, 9.022], [-3.103, 12.428, 9.022], [0.0, 2.483, 9.022], [0.0, 7.455, 9.022], [0.0, 12.428, 9.022], [3.103, 7.455, 9.022], [-3.103, 9.353, 9.022], [3.103, 4.38, 9.022], [0.0, 4.38, 9.022], [0.0, 9.353, 9.022], [0.0, 14.326, 9.022], [3.103, 9.353, 9.022], [-3.112, 9.943, 10.832], [3.102, 4.974, 10.827], [0.005, 4.973, 10.825], [0.001, 9.949, 10.827], [0.007, 14.917, 10.832], [3.099, 9.947, 10.826], [-3.103, 6.87, 10.827], [-3.104, 11.84, 10.818], [-0.005, 1.895, 10.824], [-0.0, 6.868, 10.822], [-0.001, 11.844, 10.826], [3.107, 6.869, 10.826], [-1.55, 7.448, 11.713], [-1.557, 12.422, 11.704], [1.551, 2.492, 11.7], [1.553, 7.474, 11.702], [-4.655, 7.472, 11.717], [-1.552, 2.472, 11.724], [-1.553, 9.341, 11.704], [4.656, 4.373, 11.712], [1.553, 4.388, 11.713], [1.55, 9.367, 11.715], [-4.656, 9.365, 11.736], [-1.55, 4.368, 11.701], [-1.563, 9.889, 13.503], [4.66, 4.926, 13.516], [1.558, 5.001, 13.521], [1.552, 9.96, 13.533], [-4.658, 9.946, 13.576], [-1.55, 4.935, 13.491], [-1.54, 6.841, 13.525], [-1.577, 11.8, 13.507], [1.55, 1.901, 13.481], [1.559, 6.891, 13.485], [1.546, 11.854, 13.505], [4.665, 6.842, 13.553], [-3.089, 7.47, 14.41], [3.09, 2.524, 14.37], [0.028, 2.551, 14.37], [0.015, 7.498, 14.388], [-0.038, 12.431, 14.37], [3.094, 7.5, 14.409], [-3.106, 9.353, 14.461], [3.1, 4.399, 14.433], [0.01, 4.415, 14.427], [-0.001, 9.375, 14.442], [-0.008, 14.314, 14.474], [3.106, 9.375, 14.428], [-1.448, 15.504, 16.498], [-1.51, 20.307, 16.474], [-1.681, 25.229, 16.504], [1.644, 19.116, 16.598], [-4.658, 19.13, 16.626], [-4.738, 23.704, 16.682], [-1.024, 13.9, 20.256], [-1.87, 18.13, 20.052], [-2.917, 22.29, 20.029], [2.032, 16.498, 19.928], [1.133, 20.837, 20.191], [-6.108, 19.916, 20.392], [-1.65, 11.403, 23.677], [-2.684, 15.546, 23.677], [-3.718, 19.69, 23.677], [1.453, 13.889, 23.677], [0.419, 18.033, 23.677], [-0.615, 22.177, 23.677], [-0.27, 15.823, 27.179], [-1.305, 19.967, 27.179], [-2.339, 24.11, 27.179], [2.832, 18.309, 27.179], [-4.408, 17.48, 27.179], [-5.442, 21.624, 27.179]]}, "work_of_adhesion_is_capped": "The calculated work to part is larger than the metal's own work of cohesion, so the work of adhesion is the latter. The work to part is the interface's, and a margin of under about 0.1 J/m² doesn't settle which would break first.", "notes_on_the_results": {"warnings": ["The first layer's atoms have moved sideways against one another by 1.1 Å in rms, so that layer has turned or rearranged under the rest of the film, and the results are for that structure. In PET-MAD this placing takes 1.35 J/m² to part, against a median of 1.30 for all 16."]}, "run_times": ["search of a film's placings with PET-MAD (120 atoms): 110 s on 16 vCPUs (AMD EPYC).", "r²SCAN+rVV10 relaxation of a slab, 5 runs (24 to 120 atoms): 44 to 199 s each on 16 vCPUs (AMD EPYC, Intel Xeon).", "r²SCAN+rVV10 levels of a slab (120 atoms): 37 s on 16 vCPUs (AMD EPYC)."]}